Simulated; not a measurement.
{"formula": "Rb2Li2ZrS4", "space_group": "C2/m", "property": "relaxed structure and formation energy", "method": {"name": "r²SCAN", "program": "dft", "known_error": "On compounds other than oxides and halides in our tests, it missed measured formation enthalpies by 0.06 eV per atom and volumes by 1.6% on average. Its competing phases and elements may have used any of our builds. Put on one zero, their energies agreed within 0.13 meV per atom in nine of ten, but about one magnetic run in fifty ended in another state."}, "notes": ["A learned potential took the relaxation's first steps, and DFT finished it. No distortion of lower symmetry was looked for, except any that an order of spins or orbitals brings, so the crystal may be unstable against one.", "The hull is built from a list of measured and predicted phases of these elements, in the same method. Most of those were relaxed by a learned potential and then loosely by DFT, which in a few left the potential's cell as it was.", "In our tests the cohesive energies of 22 transition metals missed by 0.4 eV per atom on average, and a compound carries its elements' errors in proportion.", "A label such as S1 counts that element's sites, in the structure's order.", "Our list of phases has no other structure of this formula, so none was compared.", "The gap in r²SCAN is typically 20 to 30% too narrow, by our tests."], "values": {"formation_energy_eV_per_atom": -1.653, "energy_above_hull_meV_per_atom": 6, "cohesive_energy_eV_per_atom": 4.12, "band_gap_eV": 1.7, "gap_is_direct": true, "least_direct_gap_eV": 1.7, "density_g_per_cm3": 3.26, "volume_Å3_per_atom": 22.89, "magnetic_order": "none", "dimensions_of_bonding": 3, "is_polar": false, "nearest_neighbours_Å": {"Li–S": 2.36, "Zr–S": 2.58, "Rb–S": 3.37}, "neighbours": {"Rb": "7 S (2 at 3.37, 1 at 3.38 and 4 at 3.44 Å)", "Li": "4 S (2 at 2.36, 1 at 2.38 and 1 at 2.51 Å) [LiS₄ tetrahedron, angles 102 to 118°]", "Zr": "6 S (2 at 2.58 and 4 at 2.63 Å) [ZrS₆ octahedron, angles 83 to 97°]", "S1": "3 Li (2 at 2.36 and 1 at 2.51 Å), 1 Zr at 2.58 Å and 3 Rb (2 at 3.37 and 1 at 3.38 Å)", "S2": "1 Li at 2.38 Å, 2 Zr at 2.63 Å and 4 Rb at 3.44 Å"}, "shortest_distances_of_other_pairs_Å": {"Li–Li": 2.78, "Li–Zr": 3.31, "Rb–Li": 3.61, "Rb–Rb": 3.81, "Zr–Zr": 3.93}, "lowest_mixture_of_other_formulas": [{"formula": "Rb2ZrS3", "space_group": "C2/c", "share_of_atoms": 0.667, "formation_energy_eV_per_atom": -1.733, "structure_is_from": "Alexandria"}, {"formula": "Li2S", "space_group": "Fm-3m", "share_of_atoms": 0.333, "formation_energy_eV_per_atom": -1.511, "structure_is_from": "the Materials Project"}], "energy_above_that_mixture_meV_per_atom": 6}, "structure": {"cell": {"a": 14.549, "b": 3.932, "c": 7.628, "beta": 109.23}, "sites": [["Rb", "4i", 0.1378, 0, 0.561], ["Li", "4i", 0.3201, 0, 0.0164], ["Zr", "2a", 0, 0, 0], ["S", "4i", 0.1867, 0, 0.1575], ["S", "4i", 0.4845, 0, 0.2184]], "relaxed_in": "r²SCAN", "before_relaxation": {"source": "a calculated one from the Alexandria database", "space_group": "C2/m", "cell": {"a": 14.639, "b": 3.953, "c": 7.683, "beta": 109.2}, "sites": [["Rb", "4i", 0.1382, 0, 0.5612], ["Li", "4i", 0.3205, 0, 0.0174], ["Zr", "2a", 0, 0, 0], ["S", "4i", 0.1866, 0, 0.1578], ["S", "4i", 0.4848, 0, 0.2181]]}}, "notes_on_the_results": {"notes": ["Through its 4 S, Li shares edges with 2 Li and 2 Zr, and corners with 2 Li (Li–S–Li 113°) and 1 Zr. Through its 6 S, Zr shares edges with 4 Li and 2 Zr, and corners with 2 Li. That count leaves out Rb.", "The formation energy is relative to bcc Rb, bcc Li, ω-Zr (lower in r²SCAN than its usual form) and orthorhombic S₈.", "The relaxed crystal is itself among the listed phases, one from Alexandria.", "No moments survive from a start with parallel spins.", "The band gap is direct, at Γ."]}, "run_times": {"relaxation_and_ground_state": ["The learned potential PET-MAD, first guess at the structure, which DFT may not use (9 atoms): 12 s on 4 vCPUs (AMD EPYC).", "r²SCAN single point, 2 runs (9 atoms): 16 s (60 k-points, spin-polarised) and 17 s (200 k-points) on 4 vCPUs (Intel Xeon).", "r²SCAN relaxation (9 atoms, 60 k-points, 4 steps): 13 s on 4 vCPUs (Intel Xeon).", "r²SCAN single point with band energies, 2 runs (9 atoms, 60 k-points): 11 s (bands at 11 k-points) and 19 s (bands at 86 k-points) on 4 vCPUs (Intel Xeon).", "Together these used 5.9 vCPU-minutes."]}}